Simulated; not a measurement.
{"formula": "Fr3IBr2", "space_group": "P-3m1", "property": "spin–orbit splittings at the band edges", "method": {"name": "r²SCAN with spin–orbit coupling", "program": "dft", "known_error": "In our tests on 11 semiconductors with no atom heavier than tellurium, r²SCAN's split-off energies were typically 5% under the measured ones (in Carrier and Wei, arXiv:cond-mat/0403409), while its gaps are usually too narrow, and its spin splittings have had only one test against measurement (Sakano et al., arXiv:1205.3005)."}, "notes": ["The bands, and so the gap, were made self-consistent with spin–orbit coupling, with no atom moved.", "The crystal has an inversion, which with time reversal keeps every level twofold, so no band's spins are split.", "The remaining notes are on the crystal's structure and ground state.", "Nearly all the compounds of Fr from which the hull is built are copies of like elements' compounds, so a missing competing phase is likelier than usual.", "The gap of a halide in r²SCAN+rVV10 is typically 25 to 35% too narrow, by our tests.", "With spin–orbit coupling a gap in r²SCAN+rVV10 is usually too narrow, so it needn't be nearer the real one than the gap without."], "values": {"r²SCAN_gap_without_the_coupling_eV": 4.11, "r²SCAN_gap_with_the_coupling_eV": 3.8, "valence_top_at": "Γ", "conduction_bottom_at": "Γ", "valence_spin_splitting_meV": 0, "valence_spin_splitting_coefficient_α_eV_Å": 0, "conduction_spin_splitting_meV": 0, "conduction_spin_splitting_coefficient_α_eV_Å": 0}, "structure": {"cell": {"a": 5.317, "c": 12.995}, "sites": [["Fr", "1a", 0, 0, 0], ["Fr", "2d", "1/3", "2/3", 0.3169], ["I", "1b", 0, 0, 0.5], ["Br", "2d", "1/3", "2/3", 0.8417]], "relaxed_in": "r²SCAN+rVV10", "starting_structure": "a guess, made by putting other elements into another crystal's structure, with its cell estimated from like compounds, by learned potentials and a fit to DFT's volumes"}, "ground_state": {"method": "r²SCAN+rVV10", "program": "dft", "energy_above_hull_meV_per_atom": 58, "magnetic_order": "none"}, "notes_on_the_results": {"notes": ["Without the coupling, the valence edge at Γ has three levels within 221 meV. With it, the second pair of levels there lies 161 meV lower than the first, and the third 756 meV lower. The closest fit to one threefold level has a split-off energy of 649 meV. That doesn't count as a value, since without the coupling another level lies 560 meV lower, and the coupling here may be strong enough to mingle the two.", "Without the coupling, the conduction edge isn't a threefold level that lies clear of the other bands, so it gets no split-off energy."]}, "run_times": {"this_property": ["r²SCAN single point, 2 runs (6 atoms): 11 s (36 k-points) and 15 s (144 k-points) on 4 vCPUs (Intel Xeon).", "r²SCAN single point with band energies, 2 runs (6 atoms, 36 k-points): 6 s (bands at 3 k-points) and 15 s (bands at 51 k-points) on 4 vCPUs (Intel Xeon).", "r²SCAN+SOC single point with band energies (6 atoms, 36 k-points, with a search for the band edges over many further k-points): 2.0 min on 16 vCPUs (Intel Xeon).", "Together these used 35 vCPU-minutes."]}}